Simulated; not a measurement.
{"formula": "BaMgGe", "space_group": "P2_13", "property": "effective masses", "method": {"name": "r²SCAN without spin–orbit coupling or phonons, as the bare bands' conductivity masses, averaged over each edge's carriers at 300 K", "program": "The DFT code and BoltzTraP2 26.3.1", "known_error": "In our tests against HSE06 with spin–orbit coupling, r²SCAN's mean masses were 8% off for the electrons of 12 semiconductors and 13% off for the holes of nine, which were mostly too light."}, "notes": ["The distance to the next band is the least at one k-point, among the states within 0.1 eV of the edge.", "Spin–orbit coupling splits a degenerate valence top, and in our tests on nine cubic crystals made the holes' density-of-states mass 1.8 times lighter."], "caution": "The crystal's structure or ground state is in some doubt; see the notes after the results.", "structure": {"cell": {"a": 7.267}, "sites": [["Ba", "4a", 0.0849, 0.0849, 0.0849], ["Mg", "4a", 0.3988, 0.3988, 0.3988], ["Ge", "4a", 0.8091, 0.8091, 0.8091]], "relaxed_in": "r²SCAN", "starting_structure": "a calculated one from the Alexandria database"}, "values": {"electron_mass_mₑ": 0.71, "electron_density_of_states_mass_mₑ": 1.8, "effective_density_of_conduction_states_at_300_K_per_cm3": 6e+19, "conduction_bottom_at": "Γ", "distance_to_the_next_conduction_band_eV": 0.0, "hole_mass_mₑ": 0.64, "hole_density_of_states_mass_mₑ": 2.2, "effective_density_of_valence_states_at_300_K_per_cm3": 8.1e+19, "valence_top_at": "M", "distance_to_the_next_valence_band_eV": 0.0}, "ground_state": {"method": "r²SCAN", "program": "dft", "energy_above_hull_meV_per_atom": 79, "magnetic_order": "none"}, "notes_on_the_results": {"notes": ["Two bands meet at the valence top, to within 5 meV.", "The remaining notes are on the crystal's structure and ground state.", "The crystal lies 79 meV per atom above another structure of this formula, a measured one (COD 9008328) in space group P4/nmm.", "At its size, the gap in r²SCAN is typically 20 to 40% too narrow, by our tests, and can be under half the real one."]}, "run_times": {"this_property": ["r²SCAN single point with band energies (12 atoms, 54 k-points, bands at 15 k-points): 14 s on 4 vCPUs (AMD EPYC).", "r²SCAN single point with band energies, 5 runs (12 atoms, 54 k-points): from 19 s (bands at 94 k-points) to 33 s (bands at 320 k-points) on 16 vCPUs (AMD EPYC), summing to 2.2 min.", "BoltzTraP2, band interpolation and Boltzmann transport (12 atoms, 8 bands, 536 irreducible k-points): 11 s on 4 vCPUs (Intel Xeon).", "Together these used 37 vCPU-minutes."]}}